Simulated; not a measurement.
{"formula": "KGeBr3", "space_group": "P2_1/m", "property": "refractive index and optical absorption", "method": {"name": "r²SCAN+rVV10 by independent particles, moved to HSE06's gap, without excitons, local fields, phonons or spin–orbit coupling", "program": "dft", "known_error": "In our tests on 54 crystals with direct gaps over 1.2 eV, it missed the refractive index measured below the gap by 3% on average, while Abbe numbers were about a quarter too high, and absorption near the edge was often only half the measured."}, "notes": ["The onsets share the error of HSE06's gap. In our tests on 31 oxides and halides of Zn, Cd, Ga, In, Ge, Sn or Sb, HSE06's gap was nearly always narrower than the measured one, by 0.55 eV on average.", "If this is a halide perovskite, its gap with the coupling is far too narrow: in our tests by 0.5 eV with germanium, and in static cubic cells by 1.1 to 2.1 with tin and 1.5 with lead.", "Coordinates of k are in the reciprocal axes of the conventional cell.", "The remaining notes are on the crystal's structure and ground state.", "The gap of a halide in r²SCAN+rVV10 is typically 25 to 35% too narrow, by our tests."], "structure": {"cell": {"a": 5.921, "b": 7.289, "c": 7.709, "beta": 105.79}, "sites": [["K", "2e", 0.1814, 0.25, 0.2981], ["Ge", "2e", 0.4328, 0.25, 0.8958], ["Br", "2e", 0.8451, 0.25, 0.8747], ["Br", "4f", 0.3074, 0.5042, 0.6749]], "relaxed_in": "r²SCAN+rVV10", "starting_structure": "a calculated one from the Materials Project"}, "values": {"refractive_index_at_long_wavelengths": 1.96, "electronic_permittivity": 3.85, "refractive_index_at_589_nm": 2.04, "refractive_index_at_589_nm_by_polarisation": {"along c": 1.96, "along b": 2.04, "perpendicular to the bc plane": 2.11}, "birefringence_at_long_wavelengths": 0.123, "birefringence_at_589_nm": 0.156, "abbe_number": 17, "onset_of_direct_absorption_at_1_per_μm_eV": 3.9, "onset_above_band_gap_eV": 0.1, "onset_of_direct_absorption_at_10_per_μm_eV": 4.04, "direct_absorption_at_589_nm_per_μm": 0, "efficiency_of_an_ideal_solar_cell_0.5_μm_thick_by_direct_absorption_percent": 0.1}, "ground_state": {"method": "r²SCAN+rVV10", "program": "dft", "energy_above_hull_meV_per_atom": 0, "magnetic_order": "none"}, "notes_on_the_results": {"notes": ["Every transition is moved up by 0.52 eV, which makes the least direct gap 3.89 eV, as in HSE06. The band gap in HSE06 is 3.80 eV, and without phonons nothing is absorbed between the two.", "The transition across r²SCAN+rVV10's least direct gap, at a point near k = (0.5, 0.02, −0.17), is weak: its Kane energy 2|p|²/m is 0.44 eV, as a mean over polarisations. The first transition at that point whose mean Kane energy is 1 eV or more lies 0.18 eV higher.", "Some polarisation reaches 1 per μm at 3.89 eV, and at 4.22 eV all of them do, a spread of 0.33 eV. The first polarisation lies nearly perpendicular to the bc plane and the last along b, 90° apart.", "Up to 11 eV, the mean ε₂, smoothed by 0.1 eV, has peaks of 4.7 at 5.7 eV, 4.5 at 7.0 eV and 4.6 at 9.2 eV."]}, "run_times": {"this_property": ["HSE06 single point with band energies (10 atoms, 20 k-points, bands at 8 k-points): 13 s on 16 vCPUs (AMD EPYC).", "r²SCAN+rVV10 single point with independent-particle optics (10 atoms, 48 k-points, 24-point k-mesh for the optics, 100 bands, k·p interpolation between the k-points): 72 s on 4 vCPUs (Intel Xeon).", "r²SCAN+rVV10 single point with independent-particle optics (10 atoms, 48 k-points, 1 k-point for the optics, 24 empty bands): 38 s on 4 vCPUs (Intel Xeon).", "Together these used 11 vCPU-minutes."]}}